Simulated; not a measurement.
{"material": "monolayer SnSe on Ru(11-20)", "family": "contacts to monolayer semiconductors", "design": {"channel": "SnSe", "contact": "Ru", "face": "(11-20)"}, "system": "monolayer SnSe on Ru(11-20)", "channel": "SnSe", "contact": "Ru", "contact_structure": "hcp", "contact_face": "(11-20)", "method": "One unstrained sheet on a slab of the contact, relaxed in r²SCAN+rVV10 by our DFT code, with 0.1 eV of Gaussian smearing, from a structure that the learned potential PET-MAD had chosen and relaxed. The Fermi level and the electrostatic potential are from r²SCAN+rVV10 single points in our DFT code. The work of separation is from r²SCAN+rVV10 single points on the whole and its two parts, in our DFT code. The free sheet's HSE06 band edges, from our DFT code, with corrections for spin–orbit coupling and the k-mesh from r²SCAN+rVV10 in VASP 6.6.1 (our patched build), are placed by the electrostatic potential at the sheet's innermost atoms. The values are the cells' weighted mean.", "check_against_measurements": {"summary": "Against published spectra of 18 monolayers on clean conductors (such as those of Bruix et al.), hole barriers were 0.20 eV off (root mean square, and 0.64 at worst), and the change from one channel to another 0.13 eV off, while three monolayer transistors' electron barriers (Xing et al. and Liu et al.) were 0.16 to 0.63 eV under the calculated ones. The change from one contact to another is much less sure: in those spectra it was 0.23 eV off, no better than predicting no change (0.20), and in devices, mostly of thicker flakes that were calculated as one sheet, it was 0.34 eV off against 0.42, a gain that rests on one laboratory's series, with only 5 of 14 large calculated changes measured at half their size or more. One more measured contact gave no result, as its relaxation didn't settle. A later comparison, with one spectrum each of MoSSe, WSSe, PtTe₂, phosphorene, arsenene and PbI₂ (such as that of Sakano et al.), was worse: their hole barriers were 0.38 eV off (0.73 for phosphorene), and a change of channel 0.41 eV, against 0.73 for predicting none. Beyond those, only the dichalcogenides of Mo and W, PtSe₂, InSe and GaSe were compared. The other properties, the metallic compounds and most of the other contacts weren't.", "properties": {"electron barrier": {"bar": "missed, with an error of 0.23 eV in a change of contact in spectra, against 0.20 for predicting no change, though it met the bar in devices and, over all the spectra, for a change of channel", "least_change_taken_as_resolved": "0.45 eV"}, "hole barrier": {"bar": "missed, with an error of 0.23 eV in a change of contact in spectra, against 0.20 for predicting no change, though it met the bar in devices and, over all the spectra, for a change of channel", "least_change_taken_as_resolved": "0.45 eV"}}, "failed": {"a barrier's change between two contacts, against spectra": "an error in a change of 0.23 eV, against a bar of 0.40 and 0.20 for predicting no change, though it beat that against devices"}}, "limits": "This is an ideal, clean and static contact to an undoped sheet, unlike a metal that is evaporated straight onto one. The free sheet's edges are moved rigidly, which leaves out the contact's screening of the gap and the mixing of their states. Barriers read from transistors can be far lower. Only pure Fe, Co and Ni have spin, and no charge density wave is looked for, though a contact's free top layer can relax into one. The sheet can shift one thin slab's work function by up to about 0.3 eV.", "caution": "Some of these results are doubtful; see the notes after them.", "definitions": "The electron barrier is the sheet's conduction edge less the Fermi level, and the hole barrier the Fermi level less its valence edge. The spacing is between the two facing planes of atoms. Each element of the sheet's lower face counts as a plane of its own, and the spacing is to the mean height of whichever lies lower. The work of separation parts the two without letting either relax.", "free_sheet": {"structure": "puckered", "lattice_A": [4.163, 4.5], "ionisation_energy_eV": 4.752, "electron_affinity_eV": 3.206}, "values": {"electron_barrier_eV": 0.5, "hole_barrier_eV": 1.045, "work_function_of_slab_underside_eV": 4.514, "vacuum_level_change_on_adding_sheet_eV": 0.035, "rigid_work_of_separation_J_per_m2": 4.561, "spacing_between_outer_planes_A": 1.139}, "cells": [{"contact_thickness": "6 planes", "contact_strains": [-0.021, -0.0364], "area_A2": 18.74, "weight": 0.5, "values": {"electron_barrier_eV": 0.482, "hole_barrier_eV": 1.063, "work_function_of_slab_underside_eV": 4.517, "vacuum_level_change_on_adding_sheet_eV": 0.013, "rigid_work_of_separation_J_per_m2": 4.573, "spacing_between_outer_planes_A": 1.14}, "largest_force_eV_per_A": 0.018, "structure_from_learned_potential": {"cell_A": [[4.163, 0.0, 0.0], [0.0, 4.5, 0.0], [0.0, 0.0, 25.686]], "symbols": ["Sn", "Sn", "Se", "Se", "Ru", "Ru", "Ru", "Ru", "Ru", "Ru", "Ru", "Ru", "Ru", "Ru", "Ru", "Ru"], "positions_A": [[2.085, 4.217, 15.775], [2.098, 7.824, 18.686], [0.019, 6.092, 18.274], [4.166, 6.659, 15.022], [0.004, -0.11, 13.881], [2.085, 1.543, 13.807], [0.001, 2.242, 12.333], [2.083, 3.779, 12.391], [0.0, 4.5, 11.023], [2.082, 1.5, 11.023], [0.0, 2.25, 9.654], [2.082, 3.75, 9.654], [0.0, 4.5, 8.301], [2.082, 1.5, 8.301], [0.0, 2.25, 7.0], [2.082, 3.75, 7.0]]}, "structure_after_dft": {"cell_A": [[4.163, 0.0, 0.0], [0.0, 4.5, 0.0], [0.0, 0.0, 25.686]], "symbols": ["Sn", "Sn", "Se", "Se", "Ru", "Ru", "Ru", "Ru", "Ru", "Ru", "Ru", "Ru", "Ru", "Ru", "Ru", "Ru"], "positions_A": [[2.081, 4.244, 15.81], [2.093, 7.505, 18.606], [0.012, 5.773, 18.186], [4.164, 6.694, 15.003], [0.0, -0.124, 13.889], [2.082, 1.542, 13.836], [0.0, 2.246, 12.373], [2.082, 3.774, 12.407], [0.0, 4.5, 11.058], [2.082, 1.5, 11.058], [0.0, 2.25, 9.678], [2.082, 3.75, 9.678], [0.0, 4.5, 8.308], [2.082, 1.5, 8.308], [0.0, 2.25, 6.995], [2.082, 3.75, 6.995]]}}, {"contact_thickness": "7 planes", "contact_strains": [-0.021, -0.0364], "area_A2": 18.74, "weight": 0.5, "values": {"electron_barrier_eV": 0.518, "hole_barrier_eV": 1.027, "work_function_of_slab_underside_eV": 4.512, "vacuum_level_change_on_adding_sheet_eV": 0.057, "rigid_work_of_separation_J_per_m2": 4.55, "spacing_between_outer_planes_A": 1.138}, "largest_force_eV_per_A": 0.033, "structure_from_learned_potential": {"cell_A": [[4.163, 0.0, 0.0], [0.0, 4.5, 0.0], [0.0, 0.0, 27.039]], "symbols": ["Sn", "Sn", "Se", "Se", "Ru", "Ru", "Ru", "Ru", "Ru", "Ru", "Ru", "Ru", "Ru", "Ru", "Ru", "Ru", "Ru", "Ru"], "positions_A": [[2.095, 4.225, 17.156], [2.062, 7.778, 20.04], [-0.024, 6.047, 19.618], [4.168, 6.664, 16.393], [0.004, -0.112, 15.259], [2.086, 1.543, 15.186], [0.002, 2.241, 13.707], [2.084, 3.781, 13.766], [0.0, 4.5, 12.394], [2.082, 1.5, 12.394], [0.0, 2.25, 11.032], [2.082, 3.75, 11.032], [0.0, 4.5, 9.652], [2.082, 1.5, 9.652], [0.0, 2.25, 8.293], [2.082, 3.75, 8.293], [0.0, 4.5, 7.0], [2.082, 1.5, 7.0]]}, "structure_after_dft": {"cell_A": [[4.163, 0.0, 0.0], [0.0, 4.5, 0.0], [0.0, 0.0, 27.039]], "symbols": ["Sn", "Sn", "Se", "Se", "Ru", "Ru", "Ru", "Ru", "Ru", "Ru", "Ru", "Ru", "Ru", "Ru", "Ru", "Ru", "Ru", "Ru"], "positions_A": [[2.083, 4.261, 17.189], [2.068, 7.563, 19.998], [-0.015, 5.842, 19.576], [4.163, 6.694, 16.374], [-0.0, -0.125, 15.259], [2.082, 1.541, 15.214], [0.0, 2.246, 13.739], [2.082, 3.784, 13.784], [0.0, 4.5, 12.419], [2.082, 1.5, 12.419], [0.0, 2.25, 11.056], [2.082, 3.75, 11.056], [0.0, 4.5, 9.665], [2.082, 1.5, 9.665], [0.0, 2.25, 8.286], [2.082, 3.75, 8.286], [0.0, 4.5, 6.98], [2.082, 1.5, 6.98]]}}], "notes_on_the_results": {"notes": ["a bond in the sheet has changed by over 10%, so the barriers only say where the free sheet's edges would lie"]}, "run_times": ["starting structure from the learned potential PET-MAD, 2 runs (16 to 18 atoms): 33 to 39 s each on 16 vCPUs (AMD EPYC, Intel Xeon).", "r²SCAN+rVV10 relaxation in our DFT code, 2 runs (16 to 18 atoms): 36 to 38 s each on 16 vCPUs (AMD EPYC).", "r²SCAN+rVV10 single point in our DFT code, 2 runs (16 to 18 atoms): 28 to 33 s each on 16 vCPUs (AMD EPYC).", "r²SCAN+rVV10 single points on the whole and its two parts in our DFT code, 2 runs (16 to 18 atoms): 22 to 75 s each on 16 vCPUs (AMD EPYC, Intel Xeon)."]}